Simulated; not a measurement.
{"formula": "RuCuSb6", "space_group": "C2/m", "property": "Bader charges", "method": {"name": "r²SCAN+rVV10, with Bader's analysis of the density", "program": "our DFT code", "known_error": "In our tests on over 100 crystals, our DFT code's and VASP's mean charges of an element differed by 0.01 e in the median, and by about 0.3 e at most, in perchlorates, where our DFT code's match a calculation with all the electrons."}, "notes": ["Sites are numbered by element in the order of the structure's list, and are given only where an element's atoms differ by 0.05 e or more.", "A Bader charge is not an oxidation state: in a salt it's usually smaller, and in an alloy it also counts how the atoms share the space.", "Our own script averages the atoms' charges, and gives any maximum of the density on a bond between two like atoms of a non-metal or metalloid to those atoms.", "Electrons between the atoms, as in an electride, count as an atom's unless the density has a maximum there.", "The values leave out spin–orbit coupling."], "structure": {"cell": {"a": 13.131, "b": 9.304, "c": 9.285, "beta": 134.74}, "sites": [["Ru", "4e", 0.25, 0.25, 0], ["Cu", "4f", 0.25, 0.25, 0.5], ["Sb", "4i", 0.1537, 0, 0.3103], ["Sb", "4i", 0.1647, 0, 0.0116], ["Sb", "8j", 0.0028, 0.3447, 0.8437], ["Sb", "8j", 0.1549, 0.1596, 0.6576]], "relaxed_in": "r²SCAN+rVV10", "starting_structure": "a calculated one from the Alexandria database"}, "values": {"mean_charges_e": {"Ru": -0.5, "Cu": -0.11, "Sb": 0.1}, "charges_of_unlike_sites_e": {"Sb1": 0.0, "Sb2": 0.19, "Sb3": 0.1, "Sb4": 0.12}, "mean_basin_volumes_Å3": {"Ru": 19.6, "Cu": 14.9, "Sb": 27.6}}, "ground_state": {"method": "r²SCAN+rVV10", "program": "our DFT code", "energy_above_hull_meV_per_atom": 44, "magnetic_order": "none"}, "run_times": {"this_property": ["Our DFT code, r²SCAN+rVV10 single point with Bader charges (16 atoms, 6×6×6 k-mesh): 39 s on 16 vCPUs (Intel Xeon)."]}}